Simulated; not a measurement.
{"formula": "V4MoMn3", "space_group": "P4/mmm", "property": "electric field gradients and quadrupole couplings", "method": {"name": "r²SCAN", "program": "dft", "known_error": "In our tests on 74 crystals, none a known magnet or with a U, 83 quadrupole couplings lay typically 10% from the measured ones, but small ones can be far off, and in four salts with nearly degenerate d orbitals Fe's Mössbauer splittings were mostly 1.6 to 3 times too large."}, "notes": ["The gradients are for atoms at rest. Vzz is the tensor's principal value of largest size. A coupling is the size of eQVzz/h, for the isotope's tabulated quadrupole moment Q (Stone, IAEA, INDC(NDS)-0833, 2021). A site's number counts its element's sites in the structure's order.", "The gradients are those of the magnetic state, whose order, uneven filling of the orbitals or slight distortion can give a site a gradient or an asymmetry that the structure's symmetry forbids. Where it makes a site's atoms differ, the largest is given. An NQR line leaves out the hyperfine field of that order, which would split it.", "The remaining notes are on the crystal's structure and ground state.", "r²SCAN can give a metal moments that are too large, or that the real one lacks, and can choose the wrong order.", "r²SCAN's large moments on V made several metals' volumes over 5% too large in our tests."], "caution": "Some of these results are doubtful; see the notes after them.", "values": {"sites": {"V1": {"Vzz_1e21_V_per_m2": -0.06, "asymmetry": 0.0, "Vzz_axis": "along c", "isotope": "51V", "quadrupole_coupling_size_MHz": 0.072, "highest_NQR_line_MHz": 0.015}, "V2": {"Vzz_1e21_V_per_m2": 0.28, "asymmetry": 0.0, "Vzz_axis": "along c", "isotope": "51V", "quadrupole_coupling_size_MHz": 0.347, "highest_NQR_line_MHz": 0.074}, "Mo": {"Vzz_1e21_V_per_m2": 6.02, "asymmetry": 0.0, "isotope": "95Mo", "quadrupole_coupling_size_MHz": 3.2, "highest_NQR_line_MHz": 0.961}, "Mn1": {"Vzz_1e21_V_per_m2": -1.12, "asymmetry": 0.0, "isotope": "55Mn", "quadrupole_coupling_size_MHz": 8.96, "highest_NQR_line_MHz": 2.69}, "Mn2": {"Vzz_1e21_V_per_m2": -1.29, "asymmetry": 0.0, "isotope": "55Mn", "quadrupole_coupling_size_MHz": 10.3, "highest_NQR_line_MHz": 3.09}}}, "structure": {"cell": {"a": 3.01, "c": 11.96}, "sites": [["V", "2g", 0, 0, 0.1271], ["V", "2g", 0, 0, 0.3758], ["Mo", "1c", 0.5, 0.5, 0], ["Mn", "1d", 0.5, 0.5, 0.5], ["Mn", "2h", 0.5, 0.5, 0.2549]], "relaxed_in": "r²SCAN", "starting_structure": "a calculated one from the Alexandria database"}, "ground_state": {"method": "r²SCAN", "program": "dft", "energy_above_hull_meV_per_atom": 19, "magnetic_order": "antiferromagnetic"}, "notes_on_the_results": {"notes": ["At V1, a coarser mesh of k-points changes the gradient by 29%.", "By Löwdin's projections, V1's d orbitals hold 3.93 electrons, and dxy + dx²−y² − (dxz + dyz)/2 − dz² is 0.00, with z along the axis of Vzz; V2's d orbitals hold 3.94 electrons, and dxy + dx²−y² − (dxz + dyz)/2 − dz² is 0.00, with z along the axis of Vzz. These counts move charge from anions to cations, so they compare only between sites with like neighbours, and to about 0.03 electron. A positive imbalance makes Vzz more positive, but uneven p orbitals, which aren't counted, often outweigh it.", "At Mo, Mn1 and Mn2, a coarser mesh of k-points may change the gradient by up to a quarter, or by 0.04 × 10²¹ V/m² where it is small."]}, "run_times": {"this_property": ["r²SCAN single point with electric field gradients, 2 runs (16 atoms, spin-polarised): 36 s (512 k-points) and 48 s (900 k-points) on 16 vCPUs (AMD EPYC).", "r²SCAN single point (16 atoms, 512 k-points, spin-polarised): 39 s on 16 vCPUs (AMD EPYC).", "Together these used 33 vCPU-minutes."]}}